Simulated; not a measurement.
{"formula": "Ba8AgSn2", "space_group": "C2/m", "property": "Mössbauer parameters", "of": {"nucleus": "119Sn"}, "method": {"name": "r²SCAN", "program": "dft", "known_error": "These runs use the DFT code's usual PAW data, as the ground state did."}, "notes": ["The parameters are for atoms at rest. Velocities are for the γ ray of 23.87 keV. The splitting has the sign of eQVzz, for the excited level's tabulated quadrupole moment Q of −132 mb (Stone, IAEA, INDC(NDS)-0833, 2021).", "The hyperfine field rests on the calculated magnetic order, leaves out its orbital and dipolar parts, and isn't given as a value. At Sb in Pd₂MnSb it was 15% too large (Phys. Rev. C 13, OSTI 7362589).", "The isomer shift is against CaSnO₃ or SnO₂, from the density at the nucleus by a straight line that is fitted to the measured shifts of 27 sites. How well it ranks similar crystals hasn't been tested.", "Spin–orbit coupling is left out, which can move the gradients at and beside Sn. In our tests it moved some heavy elements' by next to nothing, and Bi's in Bi₂Se₃ by over half.", "The gradients are those of the magnetic state, whose order, uneven filling of the orbitals or slight distortion can give a site a gradient or an asymmetry that the structure's symmetry forbids.", "Where the asymmetry is near 1, the signs and Vzz's axis say little."], "caution": "The crystal's structure or ground state is in some doubt; see the notes after the results.", "structure": {"cell": {"a": 22.068, "b": 5.831, "c": 8.17, "beta": 103.7}, "sites": [["Ba", "4i", 0.0928, 0, 0.4375], ["Ba", "4i", 0.1606, 0, 0.9625], ["Ba", "4i", 0.2888, 0, 0.6906], ["Ba", "4i", 0.4649, 0, 0.202], ["Ag", "2a", 0, 0, 0], ["Sn", "4i", 0.3089, 0, 0.2757]], "relaxed_in": "r²SCAN", "starting_structure": "a calculated one from the Alexandria database"}, "values": {"sites": {"Sn": {"isomer_shift_mm_per_s": 1.94, "quadrupole_splitting_mm_per_s": 0.39, "Vzz_1e21_V_per_m2": -4.2, "asymmetry": 0.86, "Vzz_axis": "along b", "contact_hyperfine_field_T": null}}}, "ground_state": {"method": "r²SCAN", "program": "dft", "energy_above_hull_meV_per_atom": null, "magnetic_order": "antiferromagnetic"}, "notes_on_the_results": {"notes": ["At Sn the calculation gives a contact hyperfine field of size 2.8 T.", "By Löwdin's projections in the DFT code, Sn's valence shell holds 1.41 s and 3.21 p electrons, of which the p orbital along the axis of Vzz holds 1.09 electrons, and the two across it 1.06 each on average. These counts move charge from anions to cations, so they compare only between sites with like neighbours, and to about 0.03 electron. In our tests an imbalance of under 0.2 electron followed the gradient poorly. In a few test crystals an s electron was worth about +3.6 mm/s of shift, and a p electron −0.4.", "The remaining notes are on the crystal's structure and ground state.", "Only some starts reach its moments, and DFT often gives such a metal moments that the real one lacks, so this one's may not be real.", "In its magnetic order, a distortion shifts atoms by up to 0.02 Å, which is averaged out in the structure that is given.", "We don't give the energy above the hull, which is in doubt."]}, "run_times": {"this_property": ["r²SCAN single point with electric field gradients (22 atoms, 200 k-points, spin-polarised): 25 min on 16 vCPUs (Intel Xeon).", "r²SCAN single point with electric field gradients on a coarser k-mesh as a check (22 atoms, 96 k-points, spin-polarised): 5.6 min on 16 vCPUs (Intel Xeon).", "r²SCAN single point (22 atoms, 120 k-points, spin-polarised): 16 min on 32 vCPUs (AMD EPYC).", "Together these used 17 vCPU-hours."]}}